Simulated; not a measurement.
{"formula": "Si", "space_group": "Cmcm", "property": "point defect", "of": {"defect": "interstitial Si"}, "method": {"name": "HSE06 supercell at one k-point, with the atoms held where r²SCAN left them after a search in PBEsol, and corrected for its size", "program": "VASP 6.6.1, with our DFT code for the band gap and the permittivities, and pydefect 0.10.1 for the correction", "known_error": "This sort of defect wasn't checked systematically, but donors' levels deeper than 0.1 eV were 0.3 eV from measured ones on average, and anion vacancies' 0.5 eV."}, "notes": ["Charges from +4 to −2 were calculated, in a supercell of 60 atoms whose images lie 10.7 Å apart. There, at one mean-value k-point, away from Γ, VASP relaxed 23 defect structures with PBEsol, and then, with r²SCAN, the best at each charge that the defect held. A relaxation stops, often at its first step in the second functional, once it is predicted to gain under 4 meV more in the first or 8 meV in the second, and that gain is counted. One that runs out of steps may have up to 50 meV left. The size correction (after Kumagai and Oba) uses a static permittivity of 10.4 to 12.9 by axis.", "Each charge's spin was chosen in PBEsol, at a k-point that splits degenerate levels, so a higher one may be the true one. Only its likeliest places were calculated, so a lower one may have been missed. Only the nearest neighbours are listed, so longer bonds may be left out."], "caution": "The crystal's structure or ground state is in some doubt; see the notes after the results.", "values": {"host_band_gap_eV": 1.03, "stable_charges": [1, 0], "transition_levels": [{"charges": "+1/0", "above_valence_band_eV": 0.43, "below_conduction_band_eV": 0.61}]}, "structure": {"cell": {"a": 3.83, "b": 10.719, "c": 12.685}, "sites": [["Si", "8f", 0, 0.0287, 0.0906], ["Si", "8f", 0, 0.2427, 0.0549], ["Si", "8f", 0, 0.4287, 0.1573]], "relaxed_in": "r²SCAN", "starting_structure": "a calculated one from the Materials Project"}, "ground_state": {"method": "r²SCAN", "program": "our DFT code", "energy_above_hull_meV_per_atom": 110, "magnetic_order": "none"}, "notes_on_the_results": {"notes": ["VASP then ran HSE06 on four of the defect's structures and on the perfect cell, with the atoms held. Those are the states that were stable in r²SCAN or might become so, and the hybrid hasn't tested any other charge. The valence-band top is the perfect cell's highest level, moved by r²SCAN's step from its k-point to the true top, and the gap of 1.0 eV is HSE06's by our DFT code.", "As the Fermi level rises through the gap, the defect's charge goes from +1 to 0. (+1/0) lies 0.43 eV above the valence-band top and 0.61 eV below the conduction-band bottom. No negative state was found to be stable in the gap (though the crossing (0/−1) lies only 0.05 eV inside the conduction band).", "Counting from the valence-band top, the study from r²SCAN's energies, in the same gap, has (+1/0) at 0.44 eV; (0/−1) at 1.01 eV.", "At a charge of +1, with one unpaired electron and 37% of the atoms' spin on one Si, it has 6 Si at 2.51 to 3.03 Å. At a charge of 0, it has 4 Si at 2.37 to 2.75 Å.", "The remaining notes are on the crystal's structure and ground state.", "Another structure of this formula, a measured one (COD 4104917) in space group Fd-3m, lies 110 meV per atom below the crystal.", "At its size, the gap in r²SCAN is typically 20 to 40% too narrow, by our tests, and can be under half the real one."]}, "run_times": {"this_property": ["Our DFT code, r²SCAN single point (12 atoms, 40 k-points): 6 s on 4 vCPUs (AMD EPYC).", "Our DFT code, HSE06 single point with band energies (12 atoms, 96 k-points, bands at 2 k-points): 2.2 min on 16 vCPUs (AMD EPYC).", "Our DFT code, r²SCAN single point with band energies (12 atoms, 96 k-points, bands at 4 k-points): 9 s on 4 vCPUs (AMD EPYC).", "Our DFT code, r²SCAN DFPT Γ-point phonons, permittivity and Born charges with their ground state (12 atoms, 180 k-points, 640-point k-mesh for the density and further k-points of its own for the field's response): 2.1 min on 16 vCPUs (AMD EPYC).", "pydefect, finite-size charge corrections, 27 runs: 2 to 3 s each on 4 vCPUs (Intel Xeon), summing to 56 s.", "Its runs, timed or not, include those on the perfect crystal, and the semilocal search for the defect's structures."]}}